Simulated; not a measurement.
{"formula": "Ta2NiS5", "space_group": "Cmcm", "property": "plasma frequency and Fermi velocity", "method": {"name": "r²SCAN+rVV10", "program": "The DFT code and BoltzTraP2 26.3.1", "known_error": "In our tests on 28 metals, its plasma frequencies missed the measured ones by 13% in the median and were mostly too high, most of all in the magnets Fe and FeSn, at 1.7 and 2.6 times the measured."}, "notes": ["BoltzTraP2 interpolated the bands from 342 irreducible k-points. The sums over the Fermi surface are at 300 K, without spin–orbit coupling. The plasma frequency is Drude's, unscreened. All electrons are taken to have one mean free path λ, which isn't calculated. Correlations that make electrons heavier are left out."], "caution": "Some of these results are doubtful; see the notes after them.", "structure": {"cell": {"a": 3.415, "b": 12.221, "c": 15.107}, "sites": [["Ni", "4c", 0, 0.2003, 0.25], ["Ta", "8f", 0, 0.2777, 0.6092], ["S", "4c", 0, 0.8196, 0.25], ["S", "8f", 0, 0.0862, 0.1368], ["S", "8f", 0, 0.3512, 0.0493]], "relaxed_in": "r²SCAN+rVV10", "starting_structure": "a calculated one from the Materials Project"}, "values": {"plasma_frequency_eV": 0.61, "rms_fermi_velocity_1e5_m_per_s": 1.69, "resistivity_times_mean_free_path_1e-16_ohm_m2": 251, "lowest_plasma_frequency_eV": 0.11, "highest_plasma_frequency_eV": 0.98, "resistivity_times_mean_free_path_along_best_axis_1e-16_ohm_m2": 102, "resistivity_times_mean_free_path_along_worst_axis_1e-16_ohm_m2": null}, "ground_state": {"method": "r²SCAN+rVV10", "program": "dft", "energy_above_hull_meV_per_atom": 1, "magnetic_order": "none"}, "notes_on_the_results": {"notes": ["The plasma frequency is 0.98 eV along a, 0.40 along c and 0.11 along b, with a root mean square of 0.61.", "The resistivity times λ is 102 × 10⁻¹⁶ Ω m² along a, 545 along c and 3700 along b, with a harmonic mean of 251. A product of over 999 isn't given as a value, since it is only rough, and the k-mesh's noise can make it far too low.", "A plasma frequency under 0.2 eV may be mostly the k-mesh's noise.", "In this method it has few carriers, whose number rests on a slight overlap of the bands, so these figures are only rough.", "The remaining notes are on the crystal's structure and ground state.", "The ground state's bands, in r²SCAN+rVV10, touch or overlap only slightly, and that functional can close a real gap."]}, "run_times": {"this_property": ["r²SCAN+rVV10 single point with band energies, 5 runs (16 atoms, 160 k-points): from 12 s (bands at 68 k-points) to 47 s (bands at 342 k-points) on 16 vCPUs, summing to 2.1 min.", "BoltzTraP2, band interpolation and Boltzmann transport, 3 runs (16 atoms): from 2 s (7 bands, 68 irreducible k-points) to 2 s (8 bands, 342 irreducible k-points) on 4 vCPUs (Intel Xeon), summing to 6 s.", "Together these used 34 vCPU-minutes."]}}